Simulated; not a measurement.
{"formula": "NH4Be2(BO3)F2", "space_group": "R3", "property": "Seebeck coefficient against doping and temperature", "of": {"carriers": "electrons"}, "method": {"name": "Boltzmann equation at a constant relaxation time, on HSE06's bands with spin–orbit coupling, as our own script fitted them to its levels and r²SCAN's", "program": "The DFT code and BoltzTraP2 26.3.1", "known_error": "In our only tests with gaps over 1 eV in r²SCAN, on three oxides and TiCoSb, whose gaps reach 2.2 eV, it fell short of all 14 measured coefficients, typically by a third."}, "notes": ["BoltzTraP2 interpolated the bands from 134 k-points that symmetry leaves distinct, and misses further points near the edges by about 1 meV.", "Each mass is that of one parabolic band with as many electrons and the same conductivity or Seebeck coefficient.", "The values without an axis are for grains of all orientations side by side.", "While one sign of carrier conducts, the coefficient depends on how the relaxation time changes with energy, and not on its length. The second set of values has scattering in proportion to the density of states, which in doped crystals missed measurements by more, nearly always falling short, and sometimes had the wrong sign.", "The highest power factor is sought among the dopings of 10¹⁷ to 10²¹ per cm³ that give the coefficient the carriers' own sign, and leave the Fermi level within 0.5 eV of the gap.", "Doping only moves the Fermi level in the static crystal's bands, which is crude at 10²¹ per cm³. Phonon drag and polarons are left out, and whether the crystal can be so doped or so heated isn't calculated.", "The remaining notes are on the crystal's structure and ground state.", "The gap in r²SCAN+rVV10 is typically 20 to 30% too narrow, by our tests."], "caution": "Some of these results are doubtful; see the notes after them.", "structure": {"cell": {"a": 4.439, "c": 18.847}, "sites": [["N", "3a", 0, 0, 0], ["H", "3a", 0, 0, 0.0538], ["H", "9b", 0.08, 0.5424, 0.6493], ["Be", "3a", 0, 0, 0.1939], ["Be", "3a", 0, 0, 0.8011], ["B", "3a", 0, 0, 0.4986], ["O", "9b", 0.025, 0.6679, 0.1653], ["F", "3a", 0, 0, 0.2762], ["F", "3a", 0, 0, 0.7213]], "relaxed_in": "r²SCAN+rVV10", "starting_structure": "a calculated one from the Open Quantum Materials Database"}, "values": {"net_doping_per_cm3": [1e+18, 1e+19, 1e+20, 1e+21], "seebeck_coefficient_microvolt_per_K": {"300 K": [-423, -231, -78, null], "600 K": [-513, -316, -138, null], "900 K": [-566, -368, -182, null]}, "seebeck_coefficient_with_scattering_by_density_of_states_microvolt_per_K": {"300 K": [-374, -188, -53, null], "600 K": [-466, -271, -102, null], "900 K": [-518, -322, -140, null]}, "seebeck_coefficient_by_axis_microvolt_per_K": {"a": {"300 K": [-423, -231, -77, null], "600 K": [-512, -316, -138, null], "900 K": [-565, -368, -181, null]}, "c": {"300 K": [-423, -231, -78, null], "600 K": [-513, -317, -138, null], "900 K": [-566, -369, -182, null]}}, "conductivity_over_relaxation_time_1e18_per_ohm_m_s": {"300 K": [0.049, 0.48, 4.8, null], "600 K": [0.048, 0.48, 4.7, null], "900 K": [0.047, 0.47, 4.6, null]}, "conductivity_over_relaxation_time_by_axis_1e18_per_ohm_m_s": {"a": {"300 K": [0.045, 0.45, 4.4, null], "600 K": [0.044, 0.44, 4.3, null], "900 K": [0.043, 0.43, 4.2, null]}, "c": {"300 K": [0.056, 0.56, 5.5, null], "600 K": [0.055, 0.55, 5.5, null], "900 K": [0.055, 0.55, 5.4, null]}}, "fermi_level_above_the_conduction_band_bottom_eV": {"300 K": [-0.06, 0.01, 0.13, null], "600 K": [-0.18, -0.05, 0.11, null], "900 K": [-0.31, -0.13, 0.09, null]}, "conductivity_mass_in_electron_masses": {"300 K": [0.58, 0.58, 0.59, null], "600 K": [0.59, 0.59, 0.6, null], "900 K": [0.6, 0.6, 0.61, null]}, "seebeck_mass_in_electron_masses": {"300 K": [0.58, 0.58, 0.58, null], "600 K": [0.58, 0.58, 0.58, null], "900 K": [0.58, 0.58, 0.59, null]}, "highest_power_factor_over_relaxation_time_1e10_W_per_m_K2_s": {"300 K": 3.2, "600 K": 8.9, "900 K": 16}, "doping_at_that_power_factor_per_cm3": {"300 K": 4e+19, "600 K": 1e+20, "900 K": 2e+20}, "seebeck_coefficient_at_that_power_factor_microvolt_per_K": {"300 K": -129, "600 K": -130, "900 K": -133}, "gap_of_these_bands_eV": 8.06}, "ground_state": {"method": "r²SCAN+rVV10", "program": "dft", "energy_above_hull_meV_per_atom": 0, "magnetic_order": "none"}, "notes_on_the_results": {"notes": ["The bands are r²SCAN's, corrected by a fit to HSE06's own levels at 57 k-points. Near the edges the fit misses a point that is left out of it by about 1 meV, on average.", "The bands have a gap of 8.06 eV, against a gap of 6.77 eV in r²SCAN with spin–orbit coupling.", "Within 0.3 eV of their bottom, the conduction bands have minima at Γ (one valley).", "A null Seebeck coefficient at one doping is where the Fermi level would lie over 0.5 eV beyond the gap, which wasn't calculated."]}, "run_times": {"this_property": ["r²SCAN single point, 2 runs (13 atoms): 3 s (81 k-points) and 11 s (392 k-points) on 4 vCPUs (AMD EPYC).", "r²SCAN single point with band energies, 2 runs (13 atoms, 81 k-points): 8 s (bands at 10 k-points) and 10 s (bands at 98 k-points) on 4 vCPUs (AMD EPYC).", "r²SCAN+SOC single point with band energies, 4 runs (13 atoms, 81 k-points): from 5 s (bands at 27 k-points) to 8 s (bands at 67 k-points) on 16 vCPUs (AMD EPYC), summing to 27 s.", "Gaussian-process model of a hybrid's correction to the bands, 3 runs: 1 to 2 s each on 4 vCPUs, summing to 5 s.", "HSE06+SOC single point with band energies, 2 runs (13 atoms, 49 k-points, light settings): 57 s (bands at 20 k-points) and 63 s (bands at 28 k-points) on 16 vCPUs (AMD EPYC).", "BoltzTraP2, band interpolation and Boltzmann transport (13 atoms, 10 bands, 134 irreducible k-points): 8 s on 4 vCPUs (Intel Xeon).", "BoltzTraP2, band interpolation and search for valleys (13 atoms, 10 bands, 134 irreducible k-points): 3 s on 4 vCPUs (Intel Xeon).", "Together these used 42 vCPU-minutes."]}}